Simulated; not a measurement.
{"formula": "TaSn2", "space_group": "I4/mcm", "property": "relaxed structure and formation energy", "method": {"name": "r²SCAN", "program": "dft", "known_error": "On alloys and other crystals with few anions or none in our tests, it missed measured formation enthalpies by 0.05 eV per atom and volumes by 1.5% on average. Its competing phases and elements may have used any of our builds. Put on one zero, their energies agreed within 0.13 meV per atom in nine of ten, but about one magnetic run in fifty ended in another state."}, "notes": ["A learned potential took the relaxation's first steps, and DFT finished it. No distortion of lower symmetry was looked for, except any that an order of spins or orbitals brings, so the crystal may be unstable against one.", "The values with spin–orbit coupling rest on a further run, with no atom moved. All the others leave it out.", "The hull is built from a list of measured and predicted phases of these elements, in the same method. Most of those were relaxed by a learned potential and then loosely by DFT, which in a few left the potential's cell as it was.", "In our tests the cohesive energies of 22 transition metals missed by 0.4 eV per atom on average, and a compound carries its elements' errors in proportion.", "The states at the Fermi level are averaged over about 0.1 eV.", "The formation energy is relative to bcc Ta and grey Sn.", "r²SCAN puts grey tin, the reference for Sn, about 0.1 eV per atom too far below white tin, the metal (against the real difference in Mehl et al., arXiv:2010.07168). So a metal's formation energy can be about 0.1 eV too high for each Sn atom, as our fit to measured intermetallics also finds, with a wide scatter. That changes its energy above the hull only where elemental Sn is a competing phase."], "structure": {"cell": {"a": 6.942, "c": 5.551}, "sites": [["Ta", "4a", 0, 0, 0.25], ["Sn", "8h", 0.159, 0.659, 0]], "relaxed_in": "r²SCAN", "before_relaxation": {"source": "a calculated one from the Alexandria database", "space_group": "I4/mcm", "cell": {"a": 6.969, "c": 5.583}, "sites": [["Ta", "4a", 0, 0, 0.25], ["Sn", "8h", 0.1577, 0.6577, 0]]}}, "values": {"formation_energy_eV_per_atom": 0.043, "energy_above_hull_meV_per_atom": 81, "cohesive_energy_eV_per_atom": 4.78, "band_gap_eV": 0.0, "states_at_fermi_level_per_eV_per_atom": 0.59, "unenhanced_sommerfeld_coefficient_mJ_per_K2_per_mol_of_atoms": 1.4, "density_g_per_cm3": 10.39, "volume_Å3_per_atom": 22.3, "magnetic_order": "none", "formation_energy_with_spin_orbit_eV_per_atom": 0.041, "band_gap_with_spin_orbit_eV": 0.0, "states_at_fermi_level_with_spin_orbit_per_eV_per_atom": 0.6, "dimensions_of_bonding": 3, "is_polar": false, "nearest_neighbours_Å": {"Ta–Ta": 2.78, "Ta–Sn": 2.96}, "neighbours": {"Ta": "2 Ta at 2.78 Å and 8 Sn at 2.96 Å", "Sn": "4 Ta at 2.96 Å and 7 Sn (1 at 3.12, 2 at 3.30 and 4 at 3.55 Å)"}, "lowest_mixture_of_other_formulas": [{"formula": "Sn", "share_of_atoms": 0.59}, {"formula": "Ta13Sn3", "space_group": "Pmmm", "share_of_atoms": 0.41, "formation_energy_eV_per_atom": -0.091, "structure_is_from": "our own calculations"}], "energy_above_that_mixture_meV_per_atom": 81}, "measured": ["Measured on TaSn2 (Fddd): volume 22.04 Å³/atom (diffraction)."], "notes_on_the_results": {"notes": ["Another structure of this formula, a measured one (COD 1527604) in space group Fddd, lies 34 meV per atom below the crystal. That structure has a formation energy of 0.010 eV per atom and 22.4 Å³ per atom, and is listed with 12 atoms in its primitive cell. On its own mesh of k-points, that structure's gap is zero in r²SCAN.", "No lower state came from starting with parallel or opposed spins."]}, "run_times": {"relaxation_and_ground_state": ["The learned potential PET-MAD, first guess at the structure, which DFT may not use (6 atoms): 9 s on 4 vCPUs (AMD EPYC).", "r²SCAN single point, 10 runs: from 7 s (6 atoms, 4×4×4 k-mesh, spin-polarised) to 22 s (12 atoms, 128 k-points, spin-polarised, light settings) on 4 vCPUs (AMD EPYC), summing to 2.2 min.", "r²SCAN single point (12 atoms, 128 k-points, spin-polarised, light settings): 8 s on 16 vCPUs (AMD EPYC).", "r²SCAN relaxation (6 atoms, 7×7×7 k-mesh, 5 steps): 16 s on 4 vCPUs (AMD EPYC).", "r²SCAN single point with band energies (6 atoms, 7×7×7 k-mesh, bands at 150 k-points): 10 s on 4 vCPUs (AMD EPYC).", "r²SCAN single point with density of states (6 atoms, 6×6×6 k-mesh, 12×12×12 k-mesh for the density of states): 15 s on 4 vCPUs (AMD EPYC).", "r²SCAN+SOC single point with density of states (6 atoms, 6×6×6 k-mesh, 12×12×12 k-mesh for the density of states): 17 s on 16 vCPUs (AMD EPYC).", "Together these used 19 vCPU-minutes."]}}